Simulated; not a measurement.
{"title": "The residual resistivity of Ni2Al3 (D513) with vacancies on sites of Ni, 3.0 for each 100 of all its sites, which is 8% of its Ni sites", "composition, at.%": {"Al": 61.9, "Ni": 38.1}, "the perfect crystal": "Ni2Al3 (D513), P-3m1 (164)", "series": ["The residual resistivity of Ni2Al3 (D513) with vacancies on sites of Ni", "The residual resistivity of Ni2Al3 (D513) with defects, about 3 for each 100 of all the crystal's sites", "The residual resistivity of aluminides with vacancies on sites of the other element, about 3 for each 100 of all the crystal's sites"], "method": "The Kubo–Greenwood formula, summed by our own script on the levels and velocities of plane-wave PAW DFT in VASP 6.6.1, in r²SCAN, PBEsol and LDA, all on structures that PBEsol relaxed at 400 eV on 2×2×2 k-points. Each method has one self-consistent run on each cell, on 8 other inequivalent k-points, at 400 eV, with a Gaussian smearing of 0.1 eV and the PBE PAW datasets Al and Ni. These cells have no spin, since PBEsol, begun with parallel moments, had kept none over 0.15 μB by the end of its relaxation, though its iterations can lose weak ones. A periodic cell conducts perfectly by itself, so each one's conductivity, as a mean over directions, was summed with an added scattering rate η of 0.1 to 0.5 eV (a Lorentzian's half width), and fitted to 1/(ρ + aη) + cη. The result is the cells' mean ρ, and the extrapolation is our own. The atoms are at rest, so it leaves out phonons, as well as grain boundaries, surfaces, spin–orbit coupling and localisation beyond the cell.", "structures found by": "Three supercells of different shapes each had 120 Al and 80 Ni sites. In each, 6 random Ni atoms were taken out. Each cell was shaken and relaxed on the learned potential PET-MAD, and PBEsol then relaxed its atoms and its cell. The disorder is frozen in, and wasn't annealed. We didn't calculate whether the crystal would hold so much, or would hold it in this form, so a real film may instead have other defects, clusters or a second phase.", "our tests": "We compared about 680 of our results with about 3 defects for each 100 sites, in PBEsol, with the dilute limit by another method and program, which they needn't match exactly. In hosts with ample carriers, about 530 defects with no spin gave a median of 0.99 times that limit, with four fifths between 0.78 and 1.22 times, and all between 0.3 and 2.5. Another 70 weak scatterers, whose limit is under 5 µΩ·cm, gave 0.8 to 2.3 times, and 34 that were run with spin 0.2 to 1.9. In semimetals and other hosts with few carriers, 46 gave 0.1 to 3.3 times. That leaves out the cases that we call unresolved and ten whose guests lay in another place, and no larger amount was compared. The functionals share these errors, so their spread is no bound on them.", "lab check": "This method narrowly passed its lab check on crystals. r²SCAN (or PBEsol, for three with moments) was off by a factor of 1.32 on average, where our limit for passing is 1.35, against the measured residual resistivities of 21 crystals with 2 to 26% of vacancies or solutes. It gave 0.6 to 1.3 times the measured value, but 3.5 times for one nitride whose perfect crystal is unstable. It put in the right order all ten pairs that differ only in amount, and whose measured values differ by over 20%. None had interstitials or exchanged atoms, and none was of NiAl, TiN, Ru, Mo, Rh or Ir.", "results": {"r²SCAN": {"the residual resistivity, in µΩ·cm": 21.2, "the same from each cell alone, µΩ·cm": [18.5, 19.5, 25.5], "the same from η of 0.2 to 0.6 eV, µΩ·cm": 24.2, "the same for the perfect crystal, which should give zero, µΩ·cm": 0.9, "states at the Fermi level, per eV and atom": 0.28, "the perfect crystal's states there": 0.25}, "PBEsol": {"the residual resistivity, in µΩ·cm": 19.9, "the same from each cell alone, µΩ·cm": [17.9, 18.3, 23.6], "the same from η of 0.2 to 0.6 eV, µΩ·cm": 23.0, "the same for the perfect crystal, which should give zero, µΩ·cm": 1.0, "states at the Fermi level, per eV and atom": 0.3, "the perfect crystal's states there": 0.28}, "LDA": {"the residual resistivity, in µΩ·cm": 19.5, "the same from each cell alone, µΩ·cm": [17.8, 17.8, 23.0], "the same from η of 0.2 to 0.6 eV, µΩ·cm": 22.5, "the same for the perfect crystal, which should give zero, µΩ·cm": 1.0, "states at the Fermi level, per eV and atom": 0.3, "the perfect crystal's states there": 0.28}}, "the methods' range, as % of their mean": 8, "the resistivity over the number of defects for each 100 of all the sites, µΩ·cm": {"r²SCAN": 7.1, "PBEsol": 6.6, "LDA": 6.5}, "each element's rough share of the states at the Fermi level within the atoms' spheres, in r²SCAN, %": {"Al": 17, "Ni": 83}, "the relaxed cells, in PBEsol": {"density, g/cm³": 4.7, "the perfect crystal's density, g/cm³": 4.89, "swelling over the perfect crystal with as many sites, % by volume (unsure by 0.5 points or more)": -0.4, "the largest principal strain of any cell against the perfect crystal, at equal volumes, % (unsure by up to 2 points)": 0.2, "rms move of the atoms from their sites, Å": 0.04, "shortest and typical distance from an atom of the first element to the nearest of the second, Å": {"Ni–Ni": [2.65, 2.69], "Ni–Al": [2.38, 2.41], "Al–Al": [2.69, 2.72]}}, "the first cell": {"vectors, Å": [[-5.993, 10.367, 4.865], [11.999, 6.918, 0.002], [-1.991, 3.441, -14.556]], "atoms, Å": [["Al", 4.04, 20.66, -9.69], ["Al", -1.97, 5.73, -11.41], ["Al", 0.01, 4.59, -12.86], ["Al", 10.0, 10.37, -9.71], ["Al", -2.0, 5.74, -6.55], ["Al", 0.0, 4.6, -7.99], ["Al", -1.99, 3.45, -4.84], ["Al", -2.0, 5.75, -1.71], ["Al", 0.03, 4.61, -3.14], ["Al", 9.94, 10.32, -0.03], ["Al", -3.99, 9.22, -11.3], ["Al", -2.06, 8.03, -12.84], ["Al", -3.98, 6.96, -9.76], ["Al", -3.98, 9.21, -6.55], ["Al", -1.96, 8.04, -7.99], ["Al", 8.0, 13.83, -4.84], ["Al", -4.0, 9.2, -1.7], ["Al", -2.0, 8.06, -3.13], ["Al", -3.99, 6.92, 0.0], ["Al", -3.94, 9.23, 3.15], ["Al", -1.98, 8.02, 1.71], ["Al", 5.98, 17.23, -9.71], ["Al", -6.0, 12.66, -6.55], ["Al", -3.98, 11.54, -7.98], ["Al", -5.99, 10.37, -4.82], ["Al", 0.0, 2.3, -6.56], ["Al", -3.97, 11.52, -3.12], ["Al", 5.99, 17.27, 0.01], ["Al", -0.01, 2.29, -1.7], ["Al", -4.02, 11.51, 1.72], ["Al", 2.05, 3.42, -4.88], ["Al", 1.99, 5.75, -1.62], ["Al", 3.98, 4.65, -3.13], ["Al", 1.99, 3.5, -0.01], ["Al", 0.01, 9.21, -11.42], ["Al", 2.05, 8.03, -12.85], ["Al", 0.03, 6.9, -9.69], ["Al", 0.01, 9.22, -6.55], ["Al", 2.0, 8.07, -7.99], ["Al", 0.01, 6.9, -4.85], ["Al", 0.0, 9.21, -1.71], ["Al", 2.01, 8.02, -3.13], ["Al", 0.04, 6.88, -0.01], ["Al", -0.02, 9.21, 3.16], ["Al", 2.0, 8.12, 1.71], ["Al", -2.05, 10.33, -9.71], ["Al", -1.98, 12.67, -6.54], ["Al", 0.01, 11.52, -8.0], ["Al", -1.99, 10.36, -4.82], ["Al", -1.99, 12.66, -1.61], ["Al", -0.01, 11.53, -3.13], ["Al", -1.99, 10.41, 0.0], ["Al", -1.99, 12.66, 3.15], ["Al", 0.06, 11.49, 1.72], ["Al", -3.98, 13.83, -9.66], ["Al", 2.01, 5.74, -11.41], ["Al", -1.98, 14.97, -7.99], ["Al", -3.98, 13.81, -4.84], ["Al", 2.0, 5.76, -6.56], ["Al", -1.98, 14.95, -3.12], ["Al", -1.96, 17.26, -9.68], ["Al", 4.02, 9.2, -11.4], ["Al", 6.0, 8.06, -12.85], ["Al", 4.0, 6.91, -9.7], ["Al", 4.0, 9.22, -6.56], ["Al", 6.01, 8.07, -7.99], ["Al", 4.0, 6.92, -4.85], ["Al", 4.01, 9.22, -1.72], ["Al", 6.02, 8.06, -3.13], ["Al", 3.94, 6.87, -0.04], ["Al", 2.0, 12.67, -11.4], ["Al", 3.95, 11.47, -12.84], ["Al", 2.0, 10.37, -9.69], ["Al", 2.0, 12.65, -6.55], ["Al", 4.01, 11.53, -8.0], ["Al", 2.01, 10.36, -4.83], ["Al", 2.02, 12.67, -1.7], ["Al", 4.01, 11.53, -3.14], ["Al", 2.02, 10.37, -0.01], ["Al", 2.02, 12.68, 3.16], ["Al", 4.0, 11.51, 1.7], ["Al", 0.0, 13.81, -9.72], ["Al", 0.0, 16.13, -6.55], ["Al", 1.97, 14.94, -7.98], ["Al", 0.01, 13.82, -4.85], ["Al", 6.01, 5.76, -6.56], ["Al", 2.02, 14.97, -3.13], ["Al", -0.04, 13.79, -0.02], ["Al", 6.02, 5.76, -1.71], ["Al", 1.99, 14.96, 1.72], ["Al", 8.0, 6.9, -4.83], ["Al", 8.0, 9.2, -1.62], ["Al", 9.99, 8.08, -3.14], ["Al", 7.99, 6.98, 0.0], ["Al", 6.0, 12.66, -11.42], ["Al", 8.06, 11.49, -12.84], ["Al", 6.01, 10.38, -9.68], ["Al", 6.01, 12.66, -6.55], ["Al", 8.0, 11.54, -8.0], ["Al", 6.01, 10.36, -4.84], ["Al", 6.01, 12.68, -1.7], ["Al", 8.0, 11.49, -3.13], ["Al", 6.05, 10.33, 0.0], ["Al", 5.98, 12.62, 3.2], ["Al", 8.03, 11.59, 1.73], ["Al", 4.0, 13.86, -9.71], ["Al", 4.0, 16.16, -6.57], ["Al", 6.02, 14.97, -8.01], ["Al", 4.01, 13.83, -4.85], ["Al", 4.01, 16.12, -1.69], ["Al", 6.0, 14.98, -3.14], ["Al", 4.01, 13.81, 0.02], ["Al", 3.96, 16.14, 3.15], ["Al", 6.02, 14.94, 1.73], ["Al", 2.1, 17.28, -9.68], ["Al", 8.0, 9.2, -11.41], ["Al", 4.01, 18.48, -8.04], ["Al", 2.01, 17.28, -4.82], ["Al", 8.01, 9.22, -6.55], ["Al", 4.01, 18.43, -3.13], ["Ni", -0.01, 2.32, 0.71], ["Ni", 0.01, 4.6, -10.41], ["Ni", -2.01, 5.78, -9.0], ["Ni", 0.01, 4.6, -5.56], ["Ni", -2.0, 5.76, -4.14], ["Ni", -0.03, 4.59, -0.71], ["Ni", -1.99, 5.73, 0.72], ["Ni", -1.95, 8.04, -10.43], ["Ni", -2.0, 8.06, -5.56], ["Ni", -3.99, 9.21, -4.13], ["Ni", -1.99, 8.06, -0.7], ["Ni", -3.99, 9.22, 0.73], ["Ni", -4.0, 11.54, -10.41], ["Ni", -5.96, 12.61, -8.99], ["Ni", -3.99, 11.5, -5.56], ["Ni", -5.99, 12.67, -4.13], ["Ni", -4.01, 11.5, -0.69], ["Ni", 0.03, 2.3, -4.14], ["Ni", -4.0, 11.5, 4.15], ["Ni", 2.01, 5.73, -4.13], ["Ni", 4.02, 4.58, -0.72], ["Ni", 2.0, 8.07, -10.42], ["Ni", -0.02, 9.21, -8.98], ["Ni", 2.01, 8.06, -5.55], ["Ni", 0.01, 9.21, -4.14], ["Ni", 2.0, 8.08, -0.71], ["Ni", 0.0, 9.2, 0.71], ["Ni", 0.0, 11.5, -10.42], ["Ni", -2.0, 12.64, -8.98], ["Ni", 0.01, 11.51, -5.55], ["Ni", -1.99, 12.66, -4.12], ["Ni", 0.03, 11.5, -0.7], ["Ni", -2.0, 14.97, -10.41], ["Ni", 1.99, 5.77, -13.84], ["Ni", -1.98, 14.97, -5.54], ["Ni", 2.01, 5.75, -8.99], ["Ni", 4.01, 4.63, -5.56], ["Ni", 5.98, 5.78, 0.71], ["Ni", 6.01, 8.06, -10.41], ["Ni", 4.01, 9.21, -8.99], ["Ni", 6.01, 8.06, -5.55], ["Ni", 4.01, 9.22, -4.14], ["Ni", 5.97, 8.05, -0.7], ["Ni", 4.01, 9.19, 0.7], ["Ni", 4.01, 11.52, -10.42], ["Ni", 2.02, 12.69, -8.99], ["Ni", 4.0, 11.52, -5.56], ["Ni", 2.01, 12.67, -4.14], ["Ni", 4.02, 11.51, -0.71], ["Ni", 1.98, 12.68, 0.72], ["Ni", 2.0, 14.99, -10.41], ["Ni", 0.04, 16.12, -8.99], ["Ni", 2.02, 14.98, -5.57], ["Ni", 0.01, 16.12, -4.13], ["Ni", 2.01, 14.97, -0.69], ["Ni", 5.99, 5.73, -4.14], ["Ni", 2.03, 14.98, 4.16], ["Ni", 8.0, 9.21, -4.13], ["Ni", 10.04, 8.02, -0.71], ["Ni", 8.0, 11.53, -10.42], ["Ni", 6.01, 12.72, -8.99], ["Ni", 8.01, 11.52, -5.55], ["Ni", 6.01, 12.67, -4.14], ["Ni", 8.0, 11.54, -0.7], ["Ni", 6.02, 12.65, 0.73], ["Ni", 5.99, 14.97, -10.42], ["Ni", 6.0, 15.0, -5.58], ["Ni", 4.01, 16.13, -4.13], ["Ni", 6.0, 14.97, -0.7], ["Ni", 4.02, 16.11, 0.74], ["Ni", 7.98, 9.21, -13.84], ["Ni", 4.01, 18.43, -5.56], ["Ni", 8.0, 9.22, -8.99], ["Ni", 10.0, 8.06, -5.55]]}, "run_times": ["relaxations with the learned potential PET-MAD, and not DFT, 4 runs (194 to 200 atoms): 23 to 41 s each on 4 vCPUs (AMD EPYC, Intel Xeon).", "PBEsol test for moments, in VASP, 4 runs (194 to 200 atoms): 869 to 1,138 s each on 32 vCPUs (AMD EPYC, Intel Xeon).", "PBEsol relaxation, in VASP, 4 runs (194 to 200 atoms): 1,016 to 2,964 s each on 32 vCPUs (AMD EPYC).", "r²SCAN single point with optical matrix elements, in VASP, 6 runs (194 to 200 atoms): 2,114 to 3,793 s each on 32 vCPUs (AMD EPYC, Intel Xeon).", "PBEsol single point with optical matrix elements, in VASP, 6 runs (194 to 200 atoms): 1,015 to 2,017 s each on 32 vCPUs (AMD EPYC, Intel Xeon).", "LDA single point with optical matrix elements, in VASP, 6 runs (194 to 200 atoms): 694 to 2,918 s each on 32 vCPUs (AMD EPYC, Intel Xeon)."]}